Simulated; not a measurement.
{"material": "amorphous SiO₂/largely crystalline HfO₂ with an oxide layer of Tm, at 10.9×10¹⁴ cations/cm²", "family": "thinner and thicker dipole layers between amorphous silica and largely crystalline hafnia", "design": {"dopant": "Tm", "codopant": null, "share": 50, "cations": 12}, "added_cations_1e14_per_cm2": {"Tm": 10.88}, "method": "Learned potentials made this structure. NEP89 quenched the two films, and PET-MAD relaxed them, and then, with every mass set to 25 u, melted the middle of the stack at 5000 K, held it at 3200 K for 4.5 ps, cooled it to 1400 K in 9 ps and then to 100 K, and relaxed it. r²SCAN in our DFT code at 500 eV (PAW, Γ point, dipole correction) then relaxed it for up to 12 steps, towards 0.12 eV/Å. Atoms tagged 0 stayed where the potentials put them, and those tagged 2 moved as one body. The undoped stacks' and crystalline oxides' values were calculated beforehand in our DFT code, with the same PAW files. A threshold shift is the vacuum step of a blank, which is the same stack with a layer of HfO₂, less this stack's. The learned potential is poor for open 4f shells, so it melted Lu in place of Tm, and only the DFT relaxation tells the two apart. There Tm is trivalent, with its 4f electrons held in the core, so their levels are left out of the gap. The blank's layer has as many cations as this one. What HSE06 adds to the blank is taken from a blank with eight. No cell was tested for whether bonds still join the silica to the hafnia.", "check_against_measurements": "At this dose the method failed its check. With La, Al and Y, mean shifts from the blank were 0.37 V off, where predicting no shift gives 0.29, though the three came out in the measured order. From the stack with no layer, which wasn't the check's zero, they were 0.20 V off. The measured values were interpolated or scaled from other doses, and the other elements and quantities are unchecked at this one. No measured shift was compared for Tm.", "limits": "There is no silicon channel, gate metal or fixed charge, and the layer was put at the interface by hand. The potentials have no explicit long-range electrostatics. PET-MAD's energies favour large dipoles more than r²SCAN's do, so it probably exaggerates differences between layers. The slab's free faces can set its gap. The melt's height is fixed by an assumed volume for each oxide, which the added thickness mostly repeats.", "note": "This is one small glass. Its step scatters from glass to glass by 0.6 to 1.2 V, depending on the layer, so only the mean of many is a prediction. A state's shares are as our DFT code divides it among the atoms, and another division would give other shares.", "caution": "Some of these results are doubtful; see the notes after them.", "zero_of_the_shifts": "The blank only adds HfO₂ to HfO₂, which should shift nothing, yet its vacuum step lies 0.41 ± 0.05 V from that of the stack with no layer, for an unknown cause. So the zero of these shifts is unsure by about that much, and those from the blank were mostly more negative than the measured ones. This layer's mean shift is negative from the blank and positive from the stack with no layer, so the calculation doesn't show which way it moves a threshold.", "threshold_shift_of_all_cells_V": {"mean": -0.392, "standard_error": 0.08, "cells": 128, "mean_from_the_stack_with_no_layer": 0.018}, "r2SCAN": {"vacuum_step_hafnia_less_silica_eV": -1.989, "slab_gap_eV": 3.823, "highest_filled_state_shares": {"O": 0.96, "Si": 0.03, "Hf": 0.0, "Tm": 0.02}, "lowest_empty_state_shares": {"O": 0.4, "Si": 0.0, "Hf": 0.6, "Tm": 0.0}, "threshold_shift_V": -0.056, "largest_force_left_eV_per_angstrom": 0.105, "dopants": {"Tm": {"effective_coordination_number": 5.47, "oxygen_bond_angstrom": 2.226, "share_of_its_oxygens_on_Si": 0.44, "share_of_its_oxygens_on_Hf": 0.49}}, "Si_O_Si_bridges": 40, "oxygens_on_one_Si": 16, "O_O_bonds": 0}, "structure_from_the_learned_potentials": {"cell_angstrom": [10.5, 10.5, 30.0], "elements": "O O O O Si O O Si O O O Si O O Si O O Si O O O O O O O O O O Si O Si O Si O O Si O Si O O O O Si O Si O O Si O O Si Si Si O O Si O O O O O Si Si O Si Si O Si Si Si O O O O O O O O O O Hf Hf Hf Hf Hf O Hf O O Hf Hf O O O O O O O O Hf O O O Hf Hf O Hf O O Hf Hf O Hf O O Hf O O O O O O Hf O O Hf Hf Hf O O Hf Hf Hf O Hf O O O O O O O O O O O Tm Tm Tm Tm O O O Tm O Tm O O Tm O O Tm O O O O Tm Tm Tm O O O O Tm", "tags": "010000101011000010001100101101100111011101101010101010001111111000110110212121212221211122121222221122121221111222212111122112112111222211111221111111111111111111111111111111", "positions_angstrom": [[1.927, 1.31, 7.521], [0.462, 10.493, 14.785], [3.949, 4.829, 5.749], [0.362, 1.265, 5.4], [1.901, 1.433, 5.888], [4.692, 8.739, 5.265], [5.36, 1.092, 16.415], [2.369, 4.428, 5.879], [0.443, 4.298, 11.731], [0.579, 6.617, 7.323], [10.376, 8.711, 9.716], [5.931, 8.012, 12.461], [9.398, 4.539, 7.1], [5.057, 4.369, 7.95], [8.849, 8.543, 5.945], [2.846, 0.21, 5.373], [9.913, 1.998, 12.096], [0.757, 1.27, 8.637], [10.086, 7.746, 5.224], [2.122, 8.178, 5.744], [7.596, 1.018, 11.124], [8.531, 4.901, 11.469], [7.41, 8.107, 5.312], [7.438, 3.297, 8.326], [5.263, 3.009, 10.176], [5.612, 6.641, 6.559], [4.613, 7.901, 9.385], [2.282, 8.283, 10.684], [5.364, 5.053, 6.519], [10.432, 6.659, 11.905], [4.92, 2.653, 16.643], [6.166, 9.104, 7.383], [8.04, 3.655, 6.849], [5.598, 3.341, 15.309], [0.168, 5.134, 9.437], [8.96, 8.197, 9.158], [9.86, 1.13, 7.832], [0.383, 9.449, 13.569], [7.856, 2.879, 13.323], [0.5, 2.477, 9.689], [2.357, 2.89, 5.326], [7.85, 9.221, 9.77], [6.98, 5.458, 11.337], [6.804, 4.389, 6.038], [0.764, 2.742, 11.279], [1.598, 4.3, 7.335], [2.292, 2.538, 11.69], [5.981, 8.136, 6.076], [3.207, 5.876, 10.801], [1.528, 5.65, 5.125], [8.34, 1.552, 12.482], [9.491, 1.085, 6.245], [6.077, 3.852, 9.104], [8.904, 10.156, 5.794], [3.611, 9.394, 7.571], [0.962, 7.053, 5.806], [5.907, 4.796, 12.361], [1.402, 0.127, 9.602], [8.834, 6.724, 9.774], [4.373, 7.71, 12.069], [6.504, 5.256, 9.826], [6.826, 10.178, 10.566], [3.663, 7.419, 10.596], [8.875, 8.168, 7.519], [4.966, 9.235, 8.462], [0.256, 5.11, 7.838], [0.72, 5.567, 14.498], [9.811, 5.717, 10.716], [3.306, 9.262, 5.972], [1.068, 9.379, 10.548], [5.536, 10.338, 9.546], [8.444, 2.309, 6.025], [2.567, 6.599, 24.813], [3.366, 2.975, 16.865], [2.563, 1.35, 24.816], [5.844, 2.67, 20.794], [6.065, 9.039, 24.872], [2.478, 5.353, 21.247], [4.312, 1.389, 22.862], [9.618, 8.103, 21.132], [9.566, 5.228, 23.342], [4.315, 2.642, 24.446], [0.816, 7.891, 24.444], [9.542, 3.835, 18.25], [7.814, 7.892, 24.443], [7.693, 5.428, 19.06], [0.827, 6.735, 20.701], [9.555, 0.482, 21.109], [7.814, 1.392, 22.861], [0.815, 2.641, 24.444], [0.992, 1.5, 20.614], [2.566, 9.04, 24.875], [8.086, 7.984, 19.114], [0.817, 4.113, 23.056], [0.811, 1.39, 22.86], [2.566, 3.79, 24.873], [9.564, 6.596, 24.814], [7.812, 6.641, 22.859], [8.93, 2.644, 16.686], [6.214, 10.251, 17.783], [6.063, 6.598, 24.814], [9.565, 3.787, 24.867], [2.737, 5.566, 16.9], [2.568, 10.478, 23.347], [9.534, 9.388, 19.613], [6.065, 1.349, 24.816], [6.065, 5.228, 23.343], [8.996, 7.882, 15.928], [4.491, 0.14, 19.001], [8.047, 6.677, 20.707], [6.215, 4.149, 19.501], [7.815, 9.364, 23.056], [6.065, 10.478, 23.346], [9.566, 9.036, 24.867], [6.066, 3.79, 24.87], [7.639, 1.402, 20.729], [4.313, 6.639, 22.857], [8.194, 5.39, 14.406], [2.605, 0.218, 21.184], [2.874, 2.498, 19.945], [6.091, 5.686, 21.125], [4.315, 4.112, 23.056], [4.315, 7.89, 24.444], [5.943, 8.457, 17.11], [0.371, 3.142, 19.722], [7.816, 2.642, 24.444], [4.356, 1.232, 20.697], [4.351, 6.884, 17.52], [4.315, 9.362, 23.057], [2.505, 7.874, 20.812], [2.343, 3.988, 18.601], [4.081, 6.486, 20.771], [9.567, 10.478, 23.344], [0.819, 9.364, 23.057], [2.566, 5.227, 23.343], [7.815, 4.114, 23.055], [9.584, 5.514, 21.146], [0.794, 9.916, 12.048], [7.781, 0.111, 19.166], [0.502, 8.089, 18.961], [8.083, 2.983, 19.567], [9.566, 1.346, 24.816], [0.814, 6.639, 22.859], [9.61, 5.587, 17.319], [0.635, 2.875, 14.585], [7.685, 0.088, 16.415], [9.687, 4.004, 13.489], [3.929, 3.942, 11.55], [0.938, 6.838, 17.207], [7.737, 9.234, 14.809], [1.216, 5.621, 19.016], [1.215, 8.078, 13.923], [7.998, 0.579, 13.758], [2.653, 9.255, 19.186], [9.326, 8.913, 13.418], [2.206, 4.188, 15.226], [0.752, 0.182, 19.124], [2.778, 8.154, 17.354], [7.769, 6.806, 17.283], [5.818, 3.086, 17.913], [6.283, 9.51, 11.959], [6.092, 5.314, 14.465], [6.198, 7.805, 14.042], [0.917, 3.345, 17.303], [4.595, 7.741, 19.324], [3.335, 4.896, 13.574], [7.344, 1.954, 15.359], [9.644, 6.941, 14.102], [0.241, 1.604, 16.082], [6.07, 0.178, 21.268], [6.976, 7.041, 11.704], [5.866, 5.945, 16.551], [4.292, 5.138, 19.104], [1.922, 6.385, 12.755]]}, "structure_after_r2SCAN": {"cell_angstrom": [10.5, 10.5, 30.0], "elements": "O O O O Si O O Si O O O Si O O Si O O Si O O O O O O O O O O Si O Si O Si O O Si O Si O O O O Si O Si O O Si O O Si Si Si O O Si O O O O O Si Si O Si Si O Si Si Si O O O O O O O O O O Hf Hf Hf Hf Hf O Hf O O Hf Hf O O O O O O O O Hf O O O Hf Hf O Hf O O Hf Hf O Hf O O Hf O O O O O O Hf O O Hf Hf Hf O O Hf Hf Hf O Hf O O O O O O O O O O O Tm Tm Tm Tm O O O Tm O Tm O O Tm O O Tm O O O O Tm Tm Tm O O O O Tm", "tags": "010000101011000010001100101101100111011101101010101010001111111000110110212121212221211122121222221122121221111222212111122112112111222211111221111111111111111111111111111111", "positions_angstrom": [[1.927, 1.31, 7.521], [0.319, 10.272, 14.731], [3.949, 4.829, 5.749], [0.362, 1.265, 5.4], [1.901, 1.433, 5.888], [4.692, 8.739, 5.265], [5.147, 0.833, 15.925], [2.369, 4.428, 5.879], [0.615, 4.193, 11.91], [0.579, 6.617, 7.323], [10.287, 8.743, 9.753], [5.862, 7.966, 12.34], [9.398, 4.539, 7.1], [5.057, 4.369, 7.95], [8.849, 8.543, 5.945], [2.846, 0.21, 5.373], [9.904, 1.96, 11.974], [0.757, 1.27, 8.637], [10.086, 7.746, 5.224], [2.122, 8.178, 5.744], [7.533, 1.041, 10.998], [8.569, 5.008, 11.466], [7.41, 8.107, 5.312], [7.438, 3.297, 8.326], [5.289, 2.934, 10.1], [5.612, 6.641, 6.559], [4.657, 7.853, 9.324], [2.26, 8.214, 10.474], [5.364, 5.053, 6.519], [10.478, 6.69, 11.649], [4.714, 2.382, 16.197], [6.166, 9.104, 7.383], [8.04, 3.655, 6.849], [5.332, 3.1, 14.856], [0.124, 5.096, 9.438], [8.898, 8.269, 9.125], [9.86, 1.13, 7.832], [0.316, 9.28, 13.475], [7.787, 2.871, 13.129], [0.55, 2.504, 9.672], [2.357, 2.89, 5.326], [7.753, 9.233, 9.718], [6.978, 5.453, 11.224], [6.804, 4.389, 6.038], [0.816, 2.687, 11.285], [1.598, 4.3, 7.335], [2.345, 2.357, 11.617], [5.981, 8.136, 6.076], [3.194, 5.802, 10.67], [1.528, 5.65, 5.125], [8.329, 1.559, 12.319], [9.491, 1.085, 6.245], [6.083, 3.822, 9.063], [8.904, 10.156, 5.794], [3.611, 9.394, 7.571], [0.962, 7.053, 5.806], [5.87, 4.739, 12.131], [1.371, 0.112, 9.59], [8.728, 6.752, 9.624], [4.317, 7.673, 11.943], [6.573, 5.235, 9.711], [6.756, 10.193, 10.53], [3.63, 7.349, 10.466], [8.875, 8.168, 7.519], [4.966, 9.235, 8.462], [0.256, 5.11, 7.838], [0.535, 5.439, 14.342], [9.706, 5.835, 10.539], [3.306, 9.262, 5.972], [1.075, 9.335, 10.503], [5.446, 10.353, 9.554], [8.444, 2.309, 6.025], [2.363, 6.559, 24.204], [3.205, 2.764, 16.546], [2.358, 1.31, 24.207], [5.629, 2.622, 20.178], [5.86, 8.999, 24.263], [2.29, 5.275, 20.606], [4.108, 1.349, 22.253], [9.391, 8.084, 20.517], [9.361, 5.188, 22.733], [4.111, 2.603, 23.837], [0.612, 7.851, 23.835], [9.434, 3.891, 17.873], [7.609, 7.852, 23.834], [7.555, 5.339, 18.479], [0.6, 6.776, 20.089], [9.378, 0.412, 20.505], [7.61, 1.352, 22.252], [0.611, 2.601, 23.836], [0.783, 1.462, 20.027], [2.361, 9.0, 24.266], [7.905, 7.907, 18.472], [0.612, 4.073, 22.447], [0.607, 1.351, 22.251], [2.361, 3.751, 24.264], [9.359, 6.556, 24.205], [7.608, 6.602, 22.25], [8.874, 2.623, 16.333], [5.983, 10.056, 17.322], [5.859, 6.558, 24.205], [9.361, 3.747, 24.258], [2.582, 5.505, 16.491], [2.363, 10.438, 22.738], [9.295, 9.34, 18.977], [5.86, 1.31, 24.207], [5.86, 5.188, 22.734], [9.011, 7.817, 15.512], [4.259, 0.08, 18.44], [7.836, 6.633, 20.084], [6.042, 4.075, 18.867], [7.61, 9.325, 22.447], [5.861, 10.438, 22.737], [9.361, 8.996, 24.258], [5.861, 3.75, 24.262], [7.43, 1.357, 20.152], [4.108, 6.6, 22.248], [7.925, 5.356, 14.408], [2.372, 0.133, 20.568], [2.655, 2.458, 19.48], [5.917, 5.636, 20.529], [4.11, 4.073, 22.448], [4.11, 7.85, 23.835], [5.776, 8.304, 16.541], [0.183, 3.194, 19.403], [7.611, 2.603, 23.836], [4.136, 1.186, 20.109], [4.172, 6.854, 16.993], [4.111, 9.323, 22.448], [2.32, 7.818, 20.23], [2.156, 4.083, 18.298], [3.897, 6.438, 20.19], [9.362, 10.438, 22.735], [0.614, 9.324, 22.448], [2.361, 5.188, 22.735], [7.61, 4.074, 22.446], [9.38, 5.494, 20.545], [0.93, 9.797, 12.044], [7.531, 0.021, 18.68], [0.357, 8.172, 18.371], [7.919, 2.952, 19.077], [9.361, 1.306, 24.208], [0.61, 6.599, 22.25], [9.503, 5.538, 16.819], [0.632, 2.604, 14.454], [7.563, 0.018, 16.123], [9.696, 3.819, 13.564], [3.898, 3.827, 11.414], [0.733, 6.869, 16.435], [7.69, 9.202, 14.5], [0.925, 5.666, 18.468], [1.041, 7.858, 13.884], [8.068, 0.571, 13.578], [2.436, 9.208, 18.584], [9.275, 8.826, 13.08], [2.146, 3.977, 14.997], [0.486, 0.338, 18.351], [2.616, 8.125, 16.761], [7.643, 6.575, 16.604], [5.756, 2.824, 17.369], [6.267, 9.491, 11.94], [5.772, 5.128, 14.217], [6.136, 7.682, 13.893], [0.809, 3.351, 16.999], [4.408, 7.73, 18.775], [3.385, 4.859, 13.436], [7.241, 1.906, 15.129], [9.373, 6.778, 13.63], [0.181, 1.39, 16.067], [5.844, 0.124, 20.691], [6.95, 7.038, 11.574], [5.646, 5.685, 16.279], [4.123, 5.059, 18.607], [1.839, 6.202, 12.604]]}, "notes_on_the_results": {"known_limit": "Where our DFT code holds a lanthanide's 4f shell in the core, it uses pslibrary's PAW files with an added f projector. That projector was set by agreement with VASP, so a repeat in VASP isn't wholly independent. "}, "run_times": ["melt and quench of 2 cells with the learned potential PET-MAD, 64 runs (174 atoms): 3,238 to 5,021 s each on 4 vCPUs (AMD EPYC).", "r²SCAN relaxation in our DFT code, 128 runs (174 atoms): 156 to 1,093 s each on 16 vCPUs (AMD EPYC, Intel Xeon).", "HSE06 single point in our DFT code, 4 runs (174 atoms): 609 to 1,750 s each on 16 vCPUs (AMD EPYC, Intel Xeon)."]}